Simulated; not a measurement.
{"formula": "C3H11AlOSi", "space_group": "C2/c", "property": "Seebeck coefficient against doping and temperature", "of": {"carriers": "electrons"}, "method": {"name": "Boltzmann equation at a constant relaxation time, on r²SCAN's bands with spin–orbit coupling and without rVV10", "program": "The DFT code and BoltzTraP2 26.3.1", "known_error": "In our only tests with gaps over 1 eV in r²SCAN, on three oxides and TiCoSb, whose gaps reach 2.2 eV, it fell short of all 14 measured coefficients, typically by a third. Our checks add no k-points between the lines that a note describes, so a value can occasionally be off by several times what they show, above all where many bands cross near an edge, as in a supercell."}, "notes": ["Each mass is that of one parabolic band with as many electrons and the same conductivity or Seebeck coefficient.", "The values without an axis are for grains of all orientations side by side. In so low a symmetry the axes are the conductivity's principal ones, which are found anew at each doping and temperature.", "While one sign of carrier conducts, the coefficient depends on how the relaxation time changes with energy, and not on its length. The second set of values has scattering in proportion to the density of states, which in doped crystals missed measurements by more, nearly always falling short, and sometimes had the wrong sign.", "The highest power factor is sought among the dopings of 10¹⁷ to 10²¹ per cm³ that give the coefficient the carriers' own sign, and leave the Fermi level within 0.5 eV of the gap.", "Doping only moves the Fermi level in the static crystal's bands, which is crude at 10²¹ per cm³. Phonon drag and polarons are left out, and whether the crystal can be so doped or so heated isn't calculated.", "The remaining notes are on the crystal's structure and ground state.", "The gap in r²SCAN+rVV10 is typically 20 to 30% too narrow, by our tests."], "values": {"net_doping_per_cm3": [1e+18, 1e+19, 1e+20, 1e+21], "seebeck_coefficient_microvolt_per_K": {"300 K": [-505, -310, -136, -26], "600 K": [-598, -401, -210, -49], "900 K": [-646, -448, -253, -73]}, "seebeck_coefficient_with_scattering_by_density_of_states_microvolt_per_K": {"300 K": [-448, -254, -85, -5], "600 K": [-536, -339, -150, -15], "900 K": [-588, -390, -196, -32]}, "seebeck_coefficient_by_axis_microvolt_per_K": {"best conducting": {"300 K": [-508, -312, -138, -35], "600 K": [-604, -407, -217, -56], "900 K": [-652, -454, -259, -76]}, "second": {"300 K": [-506, -310, -136, -12], "600 K": [-594, -397, -205, -30], "900 K": [-637, -439, -242, -54]}, "third": {"300 K": [-490, -294, -120, -16], "600 K": [-580, -383, -194, -66], "900 K": [-643, -445, -253, -114]}}, "conductivity_over_relaxation_time_1e18_per_ohm_m_s": {"300 K": [0.028, 0.28, 2.6, 16], "600 K": [0.024, 0.23, 2.2, 14], "900 K": [0.019, 0.19, 1.8, 12]}, "conductivity_over_relaxation_time_by_axis_1e18_per_ohm_m_s": {"best conducting": {"300 K": [0.045, 0.45, 4.3, 29], "600 K": [0.039, 0.39, 3.7, 26], "900 K": [0.033, 0.32, 3.1, 22]}, "second": {"300 K": [0.029, 0.29, 2.7, 15], "600 K": [0.024, 0.24, 2.2, 12], "900 K": [0.019, 0.19, 1.8, 10]}, "third": {"300 K": [0.01, 0.1, 0.86, 3.4], "600 K": [0.0074, 0.073, 0.66, 3.4], "900 K": [0.0056, 0.056, 0.52, 3.4]}}, "fermi_level_above_the_conduction_band_bottom_eV": {"300 K": [-0.09, -0.02, 0.06, 0.24], "600 K": [-0.24, -0.11, 0.02, 0.23], "900 K": [-0.41, -0.23, -0.04, 0.21]}, "conductivity_mass_in_electron_masses": {"300 K": [1.0, 1.0, 1.1, 1.8], "600 K": [1.2, 1.2, 1.3, 2.0], "900 K": [1.5, 1.5, 1.6, 2.4]}, "seebeck_mass_in_electron_masses": {"300 K": [1.1, 1.1, 1.1, 0.88], "600 K": [1.1, 1.1, 1.1, 0.83], "900 K": [1.1, 1.1, 1.1, 0.84]}, "highest_power_factor_over_relaxation_time_1e10_W_per_m_K2_s": {"300 K": 4.8, "600 K": 10, "900 K": 13}, "doping_at_that_power_factor_per_cm3": {"300 K": 1e+20, "600 K": 2e+20, "900 K": 2e+20}, "seebeck_coefficient_at_that_power_factor_microvolt_per_K": {"300 K": -133, "600 K": -164, "900 K": -181}, "gap_of_these_bands_eV": 5.83}, "structure": {"cell": {"a": 19.071, "b": 7.558, "c": 9.619, "beta": 99.14}, "sites": [["Al", "8f", 0.0052, 0.1253, 0.1105], ["H", "8f", 0.0331, 0.3202, 0.0927], ["H", "8f", 0.0587, 0.1064, 0.291], ["H", "8f", 0.0707, 0.3642, 0.7894], ["H", "8f", 0.1038, 0.1744, 0.8856], ["H", "8f", 0.1127, 0.4463, 0.5078], ["H", "8f", 0.1621, 0.3438, 0.8519], ["H", "8f", 0.155, 0.2901, 0.4124], ["H", "8f", 0.1842, 0.1157, 0.2344], ["H", "8f", 0.2035, 0.3969, 0.5605], ["H", "8f", 0.207, 0.0682, 0.0674], ["H", "8f", 0.249, 0.0472, 0.7174], ["Si", "8f", 0.1288, 0.1655, 0.639], ["C", "8f", 0.1147, 0.2699, 0.8068], ["C", "8f", 0.1519, 0.3397, 0.5178], ["C", "8f", 0.1985, -0.0094, 0.6672], ["O", "8f", 0.0529, 0.0689, 0.5619]], "relaxed_in": "r²SCAN+rVV10", "starting_structure": "a measured one from the Crystallography Open Database"}, "ground_state": {"method": "r²SCAN+rVV10", "program": "dft", "energy_above_hull_meV_per_atom": 81, "magnetic_order": "none"}, "notes_on_the_results": {"notes": ["The bands have a gap of 5.83 eV, against a gap of 5.83 eV without spin–orbit coupling. Without spin–orbit coupling the ground state has a narrower gap, of 5.72 eV, but these bands' own was kept.", "Within 0.3 eV of their bottom, the conduction bands have minima at Γ (one valley).", "The sums count the calculated bands' states within 1.2 eV of the band edges, with BoltzTraP2's limit on the Fermi function's argument (fd._FD_XMAX) set to 60. For the second set, our script finds the mean squared velocity at each energy in bins of 0.005 meV, on up to eight randomly shifted k-meshes.", "BoltzTraP2 interpolated the bands from 1,386 k-points that symmetry leaves distinct, and misses further points near the edges by about 1 meV. The crystal's lattice planes lie up to 9.5 Å apart, so each k-point near a band edge was put on a line of 16 across the zone, at right angles to those planes. As a check, the sums were repeated with lines of half as many, and with a Fourier series that is smoother from one line to the next, each time with other random shifts. That changes the given tables of Seebeck coefficients and conductivities by 1% or less, with a coefficient's size taken as at least 86 μV/K and at most 500.", "The remaining notes are on the crystal's structure and ground state.", "Its volume ends 7% smaller than in the measured structure from which it began. The calculation leaves out thermal and zero-point expansion."]}, "run_times": {"this_property": ["r²SCAN single point, 2 runs (68 atoms): 8 s (15 k-points) and 16 s (64 k-points) on 16 vCPUs (AMD EPYC).", "r²SCAN single point with band energies, 2 runs (68 atoms, 15 k-points): 11 s (bands at 15 k-points) and 22 s (bands at 52 k-points) on 16 vCPUs (AMD EPYC).", "r²SCAN+SOC single point with band energies, 3 runs (68 atoms, 15 k-points): from 32 s (bands at 21 k-points) to 2.0 min (bands at 133 k-points) on 16 vCPUs (Intel Xeon), summing to 3.2 min.", "r²SCAN+SOC single point with band energies, 5 runs (68 atoms, 15 k-points): from 3.5 min to 7.5 min (both of those: bands at 249 k-points) on 16 vCPUs (Intel Xeon), summing to 27 min.", "BoltzTraP2, band interpolation and Boltzmann transport, 3 runs (68 atoms, 20 bands): from 21 s to 28 s (both of those: 1,386 irreducible k-points) on 4 vCPUs (AMD EPYC), summing to 71 s.", "BoltzTraP2, band interpolation and search for valleys (68 atoms, 20 bands, 148 irreducible k-points): 2 s on 4 vCPUs (AMD EPYC).", "Together these used 8.5 vCPU-hours."]}}